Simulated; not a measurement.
{"formula": "Ca5Ag2Au", "space_group": "I4/mcm", "property": "plasma frequency and Fermi velocity", "method": {"name": "r²SCAN", "program": "The DFT code and BoltzTraP2 26.3.1", "known_error": "In our tests on 28 metals, its plasma frequencies missed the measured ones by 13% in the median and were mostly too high, most of all in the magnets Fe and FeSn, at 1.7 and 2.6 times the measured."}, "notes": ["BoltzTraP2 interpolated the bands from 759 irreducible k-points. The sums over the Fermi surface are at 300 K, without spin–orbit coupling. The plasma frequency is Drude's, unscreened. All electrons are taken to have one mean free path λ, which isn't calculated. Correlations that make electrons heavier are left out."], "structure": {"cell": {"a": 7.815, "c": 15.024}, "sites": [["Ca", "4c", 0, 0, 0], ["Ca", "16l", 0.1719, 0.6719, 0.1479], ["Ag", "8h", 0.3756, 0.8756, 0], ["Au", "4a", 0, 0, 0.25]], "relaxed_in": "r²SCAN", "starting_structure": "a calculated one from the Alexandria database"}, "values": {"plasma_frequency_eV": 3.19, "rms_fermi_velocity_1e5_m_per_s": 4.18, "resistivity_times_mean_free_path_1e-16_ohm_m2": 21.7, "lowest_plasma_frequency_eV": 2.96, "highest_plasma_frequency_eV": 3.3, "resistivity_times_mean_free_path_along_best_axis_1e-16_ohm_m2": 20.1, "resistivity_times_mean_free_path_along_worst_axis_1e-16_ohm_m2": 25.6}, "ground_state": {"method": "r²SCAN", "program": "dft", "energy_above_hull_meV_per_atom": 16, "magnetic_order": "none"}, "notes_on_the_results": {"notes": ["The plasma frequency is 3.30 eV in the ab plane and 2.96 along c, with a root mean square of 3.19. On their own k-mesh, these sums have 0.64 states per eV and atom at the Fermi level.", "The resistivity times λ is 20.1 × 10⁻¹⁶ Ω m² in the ab plane and 25.6 along c, with a harmonic mean of 21.7."]}, "run_times": {"this_property": ["r²SCAN single point with band energies, 9 runs (16 atoms, 5×5×5 k-mesh): from 16 s (bands at 27 k-points) to 78 s (bands at 759 k-points) on 16 vCPUs, summing to 4.8 min.", "BoltzTraP2, band interpolation and Boltzmann transport, 5 runs (16 atoms, 9 bands): from 3 s (27 irreducible k-points) to 8 s (759 irreducible k-points) on 4 vCPUs (AMD EPYC), summing to 22 s.", "Together these used 78 vCPU-minutes."]}}